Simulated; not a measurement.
{"formula": "C22H30N2O12", "space_group": "P-1", "property": "effective masses", "method": {"name": "r²SCAN+rVV10 without spin–orbit coupling or phonons, as the bare bands' conductivity masses, averaged over each edge's carriers at 300 K", "program": "The DFT code and BoltzTraP2 26.3.1"}, "notes": ["A carrier's mass is the harmonic mean over directions.", "The distance to the next band is the least at one k-point, among the states within 0.1 eV of the edge.", "A density-of-states mass gives the effective density of states at 300 K, and can lie under the conductivity mass where a band isn't parabolic.", "Values are capped at 50 mₑ. A heavier mass is only rough, and the interpolation's noise can make it far too light.", "Coordinates of k are in the reciprocal axes of the conventional cell.", "The remaining notes are on the crystal's structure and ground state.", "In a crystal of molecules, the gap in r²SCAN+rVV10 was typically 35 to 45% narrower than by G₀W₀ in our tests."], "values": {"electron_mass_mₑ": 6.0, "electron_masses_by_direction_mₑ": {"at 10° from a": 3.5, "at 11° from the normal to the ac plane": 5.5, "at 2° from the normal to the ab plane": 29}, "electron_density_of_states_mass_mₑ": 6.4, "effective_density_of_conduction_states_at_300_K_per_cm3": 4e+20, "conduction_bottom_at": "zone-boundary point k = (0.5, 0.5, 0.5)", "distance_to_the_next_conduction_band_eV": 0.24, "hole_mass_mₑ": 43, "hole_masses_by_direction_mₑ": {"at 11° from [1−1−1]": 19, "at 19° from [1−11]": "over 50", "at 14° from [110]": "over 50"}, "hole_density_of_states_mass_mₑ": 17, "effective_density_of_valence_states_at_300_K_per_cm3": 1.8e+21, "valence_top_at": "zone-boundary point k = (0.5, 0.5, 0.5)", "distance_to_the_next_valence_band_eV": 0.1}, "structure": {"cell": {"a": 8.152, "b": 8.527, "c": 8.712, "alpha": 88.83, "beta": 87.19, "gamma": 65.42}, "sites": [["C", "2i", 0.0098, 0.1868, 0.3829], ["C", "2i", 0.1448, 0.4992, 0.587], ["C", "2i", 0.1666, 0.3488, 0.4868], ["C", "2i", 0.1798, 0.6672, 0.1501], ["C", "2i", 0.2406, 0.9059, 0.0297], ["C", "2i", 0.2568, 0.7373, 0.0199], ["C", "2i", 0.2858, 0.1572, 0.9185], ["C", "2i", 0.3049, 0.977, 0.9088], ["C", "2i", 0.338, 0.6394, 0.8892], ["C", "2i", 0.3869, 0.8795, 0.7776], ["C", "2i", 0.4029, 0.7105, 0.7676], ["H", "2i", 0.058, 0.6847, 0.4109], ["H", "2i", 0.0355, 0.2116, 0.263], ["H", "2i", 0.1226, 0.0734, 0.4235], ["H", "2i", 0.0971, 0.4847, 0.7034], ["H", "2i", 0.1148, 0.831, 0.6043], ["H", "2i", 0.176, 0.9812, 0.1308], ["H", "2i", 0.1967, 0.356, 0.0533], ["H", "2i", 0.2142, 0.3627, 0.37], ["H", "2i", 0.2607, 0.2293, 0.5375], ["H", "2i", 0.2728, 0.5106, 0.5913], ["H", "2i", 0.3089, 0.7959, 0.3507], ["H", "2i", 0.3491, 0.5086, 0.8796], ["H", "2i", 0.4371, 0.9348, 0.6834], ["H", "2i", 0.4899, 0.8138, 0.3232], ["H", "2i", 0.4623, 0.6885, 0.549], ["O", "2i", 0.1386, 0.7539, 0.2749], ["O", "2i", 0.1552, 0.5337, 0.1333], ["O", "2i", 0.206, 0.2349, 0.0476], ["O", "2i", 0.3383, 0.229, 0.8163], ["O", "2i", 0.3983, 0.8226, 0.4036], ["O", "2i", 0.4767, 0.6125, 0.641], ["N", "2i", 0.0095, 0.663, 0.5235]], "relaxed_in": "r²SCAN+rVV10", "starting_structure": "a measured one from the Crystallography Open Database"}, "ground_state": {"method": "r²SCAN+rVV10", "program": "dft", "energy_above_hull_meV_per_atom": 146, "magnetic_order": "none"}, "notes_on_the_results": {"notes": ["Holes, whose edge lies at the zone-boundary point k = (0.5, 0.5, 0.5): 19.4 mₑ at 11° from [1−1−1], 76 at 19° from [1−11] and 240 at 14° from [110], with a harmonic mean of 43.5. Their density-of-states mass, with all bands and valleys, is 17.3 mₑ. At the edge's own wavevector, the next band lies 0.22 eV lower. Among the states within 0.1 eV of the edge, that vertical distance falls to about 0.10 eV.", "The remaining notes are on the crystal's structure and ground state.", "Its volume ends 7% smaller than in the measured structure from which it began. The calculation leaves out thermal and zero-point expansion."], "on_the_method": {"known_error": "We have no test on crystals of molecules or on bands as narrow as its electrons' and holes', whose masses depend strongly on the functional, and whose real carriers often hop as small polarons."}}, "run_times": {"this_property": ["r²SCAN+rVV10 single point with band energies, 5 runs (66 atoms, 3×3×3 k-mesh): from 17 s (bands at 2 k-points) to 1.7 min (bands at 320 k-points) on 16 vCPUs (Intel Xeon), summing to 4.8 min.", "BoltzTraP2, band interpolation and Boltzmann transport (66 atoms, 4 bands, 318 irreducible k-points): 2 s on 4 vCPUs (AMD EPYC).", "Together these used 77 vCPU-minutes."]}}